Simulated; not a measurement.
{"formula": "ScPd2Al", "space_group": "Fm-3m", "property": "surface energy and work function", "of": {"face": "(1 1 1)", "terminations": ["Sc, with Pd at 0.92 Å beneath it as cut", "Pd, with Al at 0.92 Å beneath it as cut"]}, "method": {"name": "r²SCAN on a slab", "program": "dft", "known_error": "In our r²SCAN tests, work functions were 0.2 eV too low on average and up to 0.7 (37 faces of 16 crystals), and five elements' mean surface energies within 21% of measurement; compounds' are untested."}, "notes": ["The surface stress is rough: in our test on one face of a metal, it went from 0.8 to 1.9 N/m with the mesh and the thickness.", "The cut breaks 23.0 Sc–Pd (2.75 Å), 17.2 Pd–Pd (3.17 Å), 17.2 Sc–Al (3.17 Å) and 11.5 Pd–Al (2.75 Å) bonds per nm², for the two new faces together.", "The slab's two sides differ, so its energy and stress are their means, and any pair of numbers is in the order of the terminations.", "The slab is bare and stoichiometric. A learned potential (PET-OMat) chose its cut and starting positions, from which r²SCAN relaxed it, with its middle held. A reconstruction may have been missed, and no other thickness was tried."], "caution": "The crystal's structure or ground state is in some doubt; see the notes after the results.", "values": {"mean_surface_energy_J_per_m2": 1.59, "work_function_eV": [2.68, 4.32], "mean_tensile_surface_stress_averaged_over_directions_N_per_m": 2.8, "outer_atoms_move_out_from_slab_middle_A": [{"Sc": -0.05}, {"Pd": -0.31}]}, "structure": {"cell": {"a": 6.342}, "sites": [["Sc", "4a", 0, 0, 0], ["Pd", "8c", 0.25, 0.25, 0.25], ["Al", "4b", 0.5, 0.5, 0.5]], "relaxed_in": "r²SCAN", "starting_structure": "a calculated one from the Materials Project", "slab": {"atoms": 16, "thickness_A": 14.6, "surface_cell": {"a": 4.48, "b": 4.48, "gamma": 120.0}}}, "ground_state": {"method": "r²SCAN", "program": "dft", "energy_above_hull_meV_per_atom": 0, "magnetic_order": "none"}, "notes_on_the_results": {"notes": ["Another cut of this face gives 1.62 J/m², as the mean of its two sides.", "Another cut of this face gives 1.73 J/m².", "The remaining notes are on the crystal's structure and ground state.", "Learned potentials relaxed some other structures of this formula and put them higher, and DFT didn't calculate them, so one may still be lower."]}, "run_times": {"this_property": ["The learned potential PET-OMat, first guess at the structure, which DFT may not use (4 atoms): 10 s on 4 vCPUs (Intel Xeon).", "The learned potential PET-OMat, screening and relaxations of candidate slabs, 3 runs (at most 112 atoms): from 29 s (1 face) to 81 s (8 faces) on 16 vCPUs (AMD EPYC), summing to 2.6 min.", "r²SCAN relaxation in a fixed cell, 2 runs (cell with vacuum): 35 s (16 atoms, 81 k-points, 5 steps) and 1.8 min (28 atoms, 54 k-points, 4 steps) on 4 vCPUs.", "r²SCAN relaxation in a fixed cell, 4 runs (cell with vacuum): from 30 s (20 atoms, 81 k-points, 5 steps) to 56 s (40 atoms, 36 k-points, 4 steps) on 16 vCPUs (Intel Xeon), summing to 3.0 min.", "r²SCAN single point, 6 runs: from 20 s (4 atoms, 3,042 k-points) to 4.1 min (28 atoms, 117 k-points, cell with vacuum) on 4 vCPUs, summing to 6.5 min.", "r²SCAN single point, 5 runs: from 28 s (20 atoms, 169 k-points, cell with vacuum) to 81 s (32 atoms, 91 k-points, cell with vacuum) on 16 vCPUs (Intel Xeon), summing to 4.4 min.", "Together these used 3.3 vCPU-hours.", "These runs were for 6 cuts of its faces together."]}}